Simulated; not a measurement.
{"formula": "Mg3Mn5O4(BO3)4", "space_group": "P1", "property": "refractive index and optical absorption", "method": {"name": "r²SCAN+U by independent particles, moved to HSE06's gap, without excitons, local fields, phonons or spin–orbit coupling", "program": "dft", "known_error": "We have no test on magnets, and in our tests on 54 other crystals with direct gaps over 1.2 eV, it missed the refractive index measured below the gap by 3% on average."}, "notes": ["In a magnet one shift for all transitions is crude, and those within an ion's own shell, which colour many such crystals, are missing.", "The onsets share the error of HSE06's gap. In our tests on 44 magnetic insulators of 3d metals, HSE06 missed the measured gap, mostly an edge of absorption, by 0.7 eV on average, and was usually too wide.", "Coordinates of k are in the reciprocal axes of the conventional cell.", "The remaining notes are on the crystal's structure and ground state.", "In our tests on oxides, the gap in r²SCAN with a U missed measured ones by 0.5 eV on average, and was about as often too wide as too narrow.", "r²SCAN+U can choose the wrong magnetic order, or give one to a crystal that really has none."], "caution": "The crystal's structure or ground state is in some doubt; see the notes after the results.", "values": {"refractive_index_at_long_wavelengths": 1.96, "electronic_permittivity": 3.84, "refractive_index_at_589_nm": 2.19, "refractive_index_at_589_nm_by_polarisation": {"at 30° from a": 1.84, "at 35° from c": 2.12, "along b": 2.55}, "birefringence_at_long_wavelengths": 0.28, "birefringence_at_589_nm": 0.706, "abbe_number": null, "onset_of_direct_absorption_at_1_per_μm_eV": 2.19, "onset_above_band_gap_eV": 0.01, "onset_of_direct_absorption_at_10_per_μm_eV": 2.35, "direct_absorption_at_589_nm_per_μm": 0, "efficiency_of_an_ideal_solar_cell_0.5_μm_thick_by_direct_absorption_percent": 16.4}, "structure": {"cell": {"a": 3.191, "b": 9.284, "c": 9.379, "alpha": 90.12, "beta": 85.72, "gamma": 89.83}, "sites": [["Mg", "1a", 0, 0, 0], ["Mg", "1a", 0.003, 0.1344, 0.5006], ["Mg", "1a", 0.5131, 0.5002, 0.2928], ["Mn", "1a", 0.0148, 0.3774, 0.0182], ["Mn", "1a", 0.0182, 0.7555, 0.5119], ["Mn", "1a", 0.5027, 0.8811, 0.2784], ["Mn", "1a", 0.4998, 0.2534, 0.7788], ["Mn", "1a", 0.507, 0.6325, 0.793], ["B", "1a", 0.5308, 0.1844, 0.2352], ["B", "1a", 0.5324, 0.9506, 0.7329], ["B", "1a", 0.9848, 0.6856, 0.0639], ["B", "1a", 0.9871, 0.4473, 0.5554], ["O", "1a", 0.0171, 0.5563, 0.1376], ["O", "1a", 0.0217, 0.5776, 0.6289], ["O", "1a", 0.031, 0.2047, 0.9127], ["O", "1a", 0.0377, 0.9306, 0.4104], ["O", "1a", 0.4776, 0.4275, 0.8853], ["O", "1a", 0.4838, 0.7053, 0.3803], ["O", "1a", 0.4982, 0.0567, 0.1572], ["O", "1a", 0.4986, 0.0784, 0.6565], ["O", "1a", 0.5235, 0.9522, 0.8763], ["O", "1a", 0.5263, 0.1809, 0.378], ["O", "1a", 0.5624, 0.3149, 0.1614], ["O", "1a", 0.5699, 0.8218, 0.6563], ["O", "1a", 0.9577, 0.8165, 0.1366], ["O", "1a", 0.9561, 0.3194, 0.6327], ["O", "1a", 0.9903, 0.4484, 0.4124], ["O", "1a", 0.9847, 0.6861, 0.9209]], "relaxed_in": "r²SCAN+U (U = 1.7 eV on Mn)", "starting_structure": "a calculated one from the Materials Project"}, "ground_state": {"method": "r²SCAN+U", "program": "dft", "energy_above_hull_meV_per_atom": 0, "magnetic_order": "ferrimagnetic", "kind_of_order_is_decided_in_this_method": false}, "notes_on_the_results": {"notes": ["Every transition is moved up by 1.07 eV, which makes the least direct gap 2.18 eV, as in HSE06. That is also its band gap.", "The transition across r²SCAN+U's least direct gap, at the zone-boundary point k = (0, 0.5, −0.5), is weak: its Kane energy 2|p|²/m is 0.09 eV, as a mean over polarisations. No transition at that point up to 3.0 eV higher has a mean Kane energy of 1 eV.", "Some polarisation reaches 1 per μm at 2.18 eV, and at 2.48 eV all of them do, a spread of 0.29 eV. The first polarisation lies nearly perpendicular to the ac plane and the last at 35° from a, 85° apart.", "Up to 9 eV, the mean ε₂, smoothed, has peaks of 2.2 at 2.4 eV, 2.9 at 5.2 eV and 2.9 at 7.7 eV.", "The mean index doesn't rise from 656 nm to 486, where it is 2.09 and 1.65, so it has no Abbe number.", "Sunlight (AM1.5G) offers 10.9 mA/cm² above the band gap of 2.18 eV, of which a film 500 nm thick on a mirror, with no reflection at its front, absorbs 9.5. With only the radiative loss of a perfect absorber with that gap, a film's efficiency would be 16.4%.", "The remaining notes are on the crystal's structure and ground state.", "The magnetic order is undecided, since the lowest states are too close to rank with confidence."]}, "run_times": {"this_property": ["HSE06 single point with band energies (28 atoms, 28 k-points, bands at 7 k-points, spin-polarised): 1.9 min on 16 vCPUs (AMD EPYC).", "r²SCAN+U single point with independent-particle optics, 2 runs (28 atoms, 144 k-points, spin-polarised): 3.2 min (1 k-point for the optics, 59 empty bands) and 28 min (93 empty bands) on 16 vCPUs (AMD EPYC).", "Together these used 8.9 vCPU-hours."]}}